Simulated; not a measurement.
{"formula": "SrHfO3", "space_group": "Pm-3m", "property": "phonon spectrum", "method": {"name": "harmonic phonons by finite displacements in r²SCAN", "program": "Our DFT code for the forces and phonopy 4.13 for the interpolation, with our own scripts for the force constants and sums", "known_error": "In our tests of r²SCAN, 11 of 136 crystals with a measured structure had an imaginary mode, and in 7 crystals whose lowest mode was at 20i to 73i cm⁻¹, VASP's lay within 9 cm⁻¹ of it."}, "notes": ["The force constants are from frozen waves at 14 distinct wavevectors, on a superlattice that is at least 23 Å across.", "The LO–TO splitting is from Born charges and ε∞ found by perturbation theory in our DFT code with r²SCAN.", "The optical frequencies at Γ are without the shift of the longitudinal modes.", "The zone's boundary is listed only where a wave doubles the cell.", "The dispersion's lines are in the reciprocal axes of the conventional cell, and run from Γ up to the wave that doubles the primitive cell. A point with * is interpolated, which is least sure for the lowest branches, and can make a real mode imaginary. At ζ = 0 the longitudinal modes have their shift for that direction.", "A negative frequency is an imaginary one.", "The values leave out spin–orbit coupling.", "The remaining notes are on the crystal's structure and ground state.", "The gap in r²SCAN is typically 20 to 30% too narrow, by our tests."], "caution": "Some of these results are doubtful; see the notes after them.", "values": {"has_imaginary_modes": true, "most_imaginary_frequency_cm-1": -170, "most_imaginary_at": "R", "highest_frequency_cm-1": 876, "optical_frequencies_at_gamma_cm-1": [-15, -15, -15, 150, 150, 150, 192, 192, 192, 589, 589, 589], "highest_longitudinal_frequency_at_gamma_cm-1": 758, "frequencies_at_zone_boundary_cm-1": {"R": [-170, -170, -170, 80, 80, 80, 233, 233, 233, 383, 383, 383, 642, 642, 876], "M": [-158, 42, 42, 71, 110, 174, 174, 256, 256, 315, 315, 405, 570, 650, 847], "X": [60, 60, 75, 75, 150, 176, 176, 179, 192, 254, 254, 392, 579, 579, 805]}, "dispersion_cm-1": {"(ζ, 0, 0)": {"ζ = 0": [-15, -15, 0, 0, 0, 119, 150, 150, 150, 193, 193, 369, 589, 589, 758], "ζ = 1/8*": [18, 18, 38, 38, 67, 127, 157, 161, 161, 197, 197, 373, 589, 589, 768], "ζ = 1/4": [40, 40, 64, 64, 117, 149, 173, 174, 174, 216, 216, 382, 584, 584, 784], "ζ = 3/8*": [55, 55, 74, 74, 143, 171, 176, 176, 187, 243, 243, 389, 580, 580, 798], "ζ = 1/2": [60, 60, 75, 75, 150, 176, 176, 179, 192, 254, 254, 392, 579, 579, 805]}, "(ζ, ζ, 0)": {"ζ = 0": [-15, -15, 0, 0, 0, 119, 150, 150, 150, 193, 193, 369, 589, 589, 758], "ζ = 1/8*": [16, 27, 57, 68, 82, 118, 142, 172, 189, 201, 215, 376, 588, 599, 773], "ζ = 1/4": [-17, 54, 65, 94, 95, 140, 145, 213, 220, 256, 264, 390, 580, 624, 806], "ζ = 3/8*": [-122, 42, 67, 68, 107, 165, 168, 245, 245, 301, 302, 401, 572, 643, 835], "ζ = 1/2": [-158, 42, 42, 71, 110, 174, 174, 256, 256, 315, 315, 405, 570, 650, 847]}, "(ζ, ζ, ζ)": {"ζ = 0": [-15, -15, 0, 0, 0, 119, 150, 150, 150, 193, 193, 369, 589, 589, 758], "ζ = 1/8": [26, 26, 70, 70, 101, 111, 128, 180, 180, 232, 232, 379, 599, 599, 780], "ζ = 1/4": [-6, 40, 40, 77, 77, 83, 182, 201, 201, 315, 315, 390, 620, 620, 825], "ζ = 3/8": [-140, -122, -122, 75, 75, 75, 223, 223, 223, 367, 367, 388, 636, 636, 863], "ζ = 1/2": [-170, -170, -170, 80, 80, 80, 233, 233, 233, 383, 383, 383, 642, 642, 876]}}, "density_of_states": {"bin_width_cm-1": 50, "percent_of_modes": [6, 19, 11, 9, 11, 5, 5, 8, 1, 0, 0, 6, 8, 0, 0, 1, 5, 1], "percent_imaginary": 5.8}, "mean_frequency_cm-1": null, "zero_point_energy_meV_per_atom": null, "vibrational_entropy_J_per_K_mol_atoms": null, "isochoric_heat_capacity_J_per_K_mol_atoms": null}, "structure": {"cell": {"a": 4.118}, "sites": [["Sr", "1a", 0, 0, 0], ["Hf", "1b", 0.5, 0.5, 0.5], ["O", "3c", 0, 0.5, 0.5]], "relaxed_in": "r²SCAN", "starting_structure": "a calculated one from the Materials Project"}, "ground_state": {"method": "r²SCAN", "program": "our DFT code", "energy_above_hull_meV_per_atom": 39, "magnetic_order": "none"}, "notes_on_the_results": {"notes": ["There are imaginary modes at 10 of the 14 wavevectors that were calculated. The lowest calculated mode is 170i cm⁻¹ at R. It has 100% of its kinetic energy on O. O moves furthest. So the crystal would distort at 0 K, unless zero-point motion prevents it. Heat can make such a structure stable, which harmonic phonons can't show.", "The sums over the modes don't count as values, since they need every mode to be real. With every imaginary mode, which is 5.8% of all, taken as a real one of the same size, the sums over the zone give a mean frequency of 275 cm⁻¹, a zero-point energy of 51.2 meV per atom, and at 298 K an entropy of 29.8 and a heat capacity of 20.7 J/(K·mol of atoms). The lowest gap in the spectrum runs from 405 to 570 cm⁻¹.", "The remaining notes are on the crystal's structure and ground state.", "The crystal lies 39 meV per atom above another structure of this formula, one from the Materials Project in space group Pnma."]}, "run_times": {"this_property": ["Our DFT code, r²SCAN single point, 25 runs: from 5 s (5 atoms, 128 k-points) to 33 s (20 atoms, 32 k-points) on 4 vCPUs (AMD EPYC), summing to 8.0 min.", "Our DFT code, r²SCAN single point, 14 runs (40 atoms, 16 k-points): 15 to 20 s each on 16 vCPUs (AMD EPYC), summing to 4.1 min.", "Our DFT code, r²SCAN DFPT permittivity and Born charges with their ground state (5 atoms, 128 k-points, further k-points of its own for the field's response): 10 s on 4 vCPUs (AMD EPYC).", "phonopy, phonon spectrum and thermal properties from given force constants (5 atoms): 2 s on 4 vCPUs (AMD EPYC).", "phonopy, phonon density of states from given force constants (5 atoms): 7 s on 4 vCPUs (AMD EPYC).", "phonopy, phonon dispersion from given force constants (5 atoms): 2 s on 4 vCPUs (AMD EPYC).", "Together these used 98 vCPU-minutes."]}}